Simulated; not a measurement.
{"formula": "MgS", "space_group": "F-43m", "property": "dielectric response", "method": {"name": "r²SCAN perturbation theory, at 0 K", "program": "dft", "known_error": "In our tests against measurements, in r²SCAN, electronic permittivities of main-group and closed-shell compounds were typically 4% too high (65 crystals), and static ones under 20 were 4% off (85, mostly measured at room temperature)."}, "notes": ["The indices and the reflectance, at normal incidence, hold well below the gap and above the vibrations, and the polarisability is by Clausius and Mossotti's relation.", "The listed frequencies are harmonic, at Γ and transverse, with each degenerate set given once. Stability away from Γ wasn't calculated.", "The static permittivity is for a cell that keeps its shape, so it leaves out any part from a piezoelectric strain.", "The remaining notes are on the crystal's structure and ground state.", "The gap in r²SCAN is typically 20 to 30% too narrow, by our tests."], "values": {"static_permittivity": 6.25, "electronic_permittivity": 3.76, "ionic_permittivity": 2.49, "refractive_index": 1.94, "principal_refractive_indices": [1.939, 1.939, 1.939], "birefringence": 0.0, "reflectance_below_the_gap": 0.102, "electronic_polarisability_Å3_per_formula_unit": 5.19, "static_permittivity_tensor": [[6.25, 0, 0], [0, 6.25, 0], [0, 0, 6.25]], "electronic_permittivity_tensor": [[3.76, 0, 0], [0, 3.76, 0], [0, 0, 3.76]], "born_charges_e": [{"site": "Mg", "mean": 1.89}, {"site": "S", "mean": -1.89}], "infrared_active_frequencies_cm-1": [336], "permittivity_that_each_adds": [2.49], "other_optical_frequencies_cm-1": [], "highest_polar_longitudinal_frequency_cm-1": 433}, "measured": ["Measured on MgS (rock-salt, Fm-3m): electronic permittivity 5.11.", "Measured on MgS (rock salt, Fm-3m): electronic permittivity 5.1.", "Measured on MgS (Fm-3m): highest zone-centre phonon 240 cm⁻¹ (infrared spectroscopy).", "Measured on MgS (Fm-3m): refractive index 2.271 (at 589 nm, 298 K).", "Measured on MgS (rock salt, Fm-3m): static permittivity 11.", "Measured on MgS (NaCl type, Fm-3m): zone-centre LO phonon 430 cm⁻¹."], "structure": {"cell": {"a": 5.663}, "sites": [["Mg", "4a", 0, 0, 0], ["S", "4c", 0.25, 0.25, 0.25]], "relaxed_in": "r²SCAN", "starting_structure": "a calculated one from the Open Quantum Materials Database"}, "ground_state": {"method": "r²SCAN", "program": "dft", "energy_above_hull_meV_per_atom": 31, "magnetic_order": "none"}, "notes_on_the_results": {"notes": ["The ions' part of the static permittivity comes from the vibration at 336 cm⁻¹, whose kinetic energy is 57% Mg and 43% S.", "The remaining notes are on the crystal's structure and ground state.", "The crystal lies 31 meV per atom above another structure of this formula, a measured one (COD 9008672) in space group Fm-3m."]}, "run_times": {"this_property": ["r²SCAN DFPT Γ-point phonons, permittivity and Born charges with their ground state (2 atoms, 6×6×6 k-mesh, 6×6×6 k-mesh for the field's response in a reduced basis): 32 s on 4 vCPUs (Intel Xeon)."]}}